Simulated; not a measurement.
{"formula": "Sc2AgSn", "space_group": "Fm-3m", "property": "optical response and colour of a metal", "method": {"name": "r²SCAN", "program": "dft", "known_error": "In our tests on 21 metals, its reflectance near 633 nm missed the measured one by 4 percentage points in the median, but by 19 to 28 in copper, TiN and AuAl₂, and in an earlier test by 38 in VN."}, "notes": ["The spectrum is that of independent particles, without local fields or spin–orbit coupling. The free electrons' damping isn't calculated, but taken as 0.1 eV. The transitions between bands are smeared by 0.1 eV, and their lifetimes, which would smooth peaks and dips, are left out.", "A reflectance is a flat surface's at normal incidence, and the colour is that of its mirror reflection in daylight. They and ε are means over polarisations. The film is free-standing and has that mean ε, and the sunlight is AM1.5G. The sphere is far smaller than the wavelength, and a value for a range is a mean over photon energy.", "r²SCAN puts the filled d bands of Ag too high, so any transitions from them begin too low, in a true metal by some tenths of an eV. These are the figures of the magnetic order that is given, and can change much with that order. The plasma energy and colour can be far off if the moments are false.", "The lowest plasmon is taken as the first energy at which ε₁ rises through zero with an ε₂ under 2, or under 5 if that zero is sharp. The strongest peak of energy loss can lie far higher. Over 8 eV ε₁ often grazes zero, so the plasmon can be many eV wide, and another zero could have counted. Its energy hasn't been tested against measurement.", "The remaining notes are on the crystal's structure and ground state.", "r²SCAN can give a metal moments that are too large, or that the real one lacks, and can choose the wrong order."], "structure": {"cell": {"a": 6.968}, "sites": [["Sc", "8c", 0.25, 0.25, 0.25], ["Ag", "4a", 0, 0, 0], ["Sn", "4b", 0.5, 0.5, 0.5]], "relaxed_in": "r²SCAN", "starting_structure": "a calculated one from the Alexandria database"}, "values": {"unscreened_plasma_energy_of_free_electrons_eV": 2.88, "lowest_plasmon_eV": 13.16, "interband_onset_eV": null, "reflectance_percent": {"450 nm": 41, "550 nm": 43, "633 nm": 50, "650 nm": 50}, "permittivity_at_633_nm": {"ε1": -0.42, "ε2": 15}, "interband_ε2": {"0.5 eV": 28, "0.75 eV": 23, "1 eV": 27, "1.25 eV": 28, "1.5 eV": 27, "2 eV": 14, "3 eV": 12, "5 eV": 7.9}, "plasmonic_quality_−ε1/ε2_at_633_nm": 0.03, "colour_CIELAB": {"L*": 72, "a*": 4, "b*": 3, "C*": 5}, "sunlight_absorbed_by_an_opaque_piece_percent": 49, "daylight_through_a_10_nm_film_percent": 34, "absorption_of_a_small_sphere_in_water_um2_per_um3": {"400 to 700 nm": 17, "700 to 1350 nm": 5.3}, "mean_interband_ε2_from_800_to_2500_nm": 27}, "ground_state": {"method": "r²SCAN", "program": "dft", "energy_above_hull_meV_per_atom": 73, "magnetic_order": "ferromagnetic"}, "notes_on_the_results": {"notes": ["The mean ε₁ first rises through zero at 0.59 eV, but with an ε₂ of 29 that is too damped to count as a plasmon. The lowest zero that is sharp, or has little loss, is the plasmon at 13.16 eV.", "Up to 8 eV, the mean ε₂ of the transitions between bands has local peaks of 31 at 1.4 eV and 11 at 5.8 eV. It is already over 1 at 0.3 eV, the lowest energy that is looked at, so no onset is given. A clear window, in which it stays under 1 just above the plasmon, is looked for only where the plasmon lies under 5 eV.", "The absorption of a small sphere of it in water has no strong, clear peak between 0.5 and 5 eV, but rises to 54 μm² per μm³ by 5 eV. The sphere's plasmon needs ε₁ near −3.5 and a small ε₂."]}, "run_times": {"this_property": ["r²SCAN single point with independent-particle optics (4 atoms, 14×14×14 k-mesh, 64 bands, k·p interpolation between the k-points, spin-polarised): 1.7 min on 4 vCPUs (Intel Xeon)."]}}